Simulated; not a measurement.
{"formula": "YSc4Al5", "space_group": "P4/mmm", "property": "electric field gradients and quadrupole couplings", "method": {"name": "r²SCAN", "program": "dft", "known_error": "In our tests on 74 crystals, 83 quadrupole couplings of various elements lay typically 10% from the measured ones, and within 25% four times in five, though small ones can be far off."}, "notes": ["The gradients are for atoms at rest. Vzz is the tensor's principal value of largest size. A coupling is the size of eQVzz/h, for the isotope's tabulated quadrupole moment Q (Stone, IAEA, INDC(NDS)-0833, 2021). A site's number counts its element's sites in the structure's order."], "caution": "Some of these results are doubtful; see the notes after them.", "values": {"sites": {"Y": {"Vzz_1e21_V_per_m2": -1.56, "asymmetry": 0.0}, "Sc1": {"Vzz_1e21_V_per_m2": 0.22, "asymmetry": 0.0, "isotope": "45Sc", "quadrupole_coupling_size_MHz": 1.14, "highest_NQR_line_MHz": 0.245}, "Sc2": {"Vzz_1e21_V_per_m2": -0.17, "asymmetry": 0.0, "isotope": "45Sc", "quadrupole_coupling_size_MHz": 0.927, "highest_NQR_line_MHz": 0.199}, "Al1": {"Vzz_1e21_V_per_m2": 0.04}, "Al2": {"Vzz_1e21_V_per_m2": -0.33, "asymmetry": 0.0, "Vzz_axis": "along c", "isotope": "27Al", "quadrupole_coupling_size_MHz": 1.18, "highest_NQR_line_MHz": 0.354}, "Al3": {"Vzz_1e21_V_per_m2": 0.12, "asymmetry": 0.0, "Vzz_axis": "along c (towards a neighbouring Al)", "isotope": "27Al", "quadrupole_coupling_size_MHz": 0.443, "highest_NQR_line_MHz": 0.133}}}, "structure": {"cell": {"a": 3.424, "c": 17.028}, "sites": [["Y", "1a", 0, 0, 0], ["Sc", "2g", 0, 0, 0.2098], ["Sc", "2g", 0, 0, 0.4034], ["Al", "1d", 0.5, 0.5, 0.5], ["Al", "2h", 0.5, 0.5, 0.1146], ["Al", "2h", 0.5, 0.5, 0.3067]], "relaxed_in": "r²SCAN", "starting_structure": "a calculated one from the Alexandria database"}, "ground_state": {"method": "r²SCAN", "program": "dft", "energy_above_hull_meV_per_atom": 21, "magnetic_order": "none"}, "notes_on_the_results": {"notes": ["By Löwdin's projections, Al1's p orbital along the axis of Vzz holds 0.82 electrons, and the two across it 0.84 each on average; Al2's p orbital along the axis of Vzz holds 0.82 electrons, and the two across it 0.79 each on average; Al3's p orbital along the axis of Vzz holds 0.82 electrons, and the two across it 0.84 each on average. These counts move charge from anions to cations, so they compare only between sites with like neighbours, and to about 0.03 electron. In our tests an imbalance of under 0.2 electron followed the gradient poorly.", "At Y, Sc1 and Sc2, a coarser mesh of k-points may change the gradient by up to a quarter, or by 0.04 × 10²¹ V/m² where it is small.", "At Al1 the asymmetry comes out as 0.00, with Vzz along c, and 27Al's coupling and highest NQR line as 0.128 and 0.038 MHz. Only Vzz is given as a value, and it shows only that the gradient is near zero, since in a metal so small a one may be mostly the k-mesh's noise."]}, "run_times": {"this_property": ["r²SCAN single point with electric field gradients, 2 runs (10 atoms): 7 s (1,014 k-points) and 9 s (1,944 k-points) on 16 vCPUs (AMD EPYC).", "r²SCAN single point (10 atoms, 400 k-points): 17 s on 4 vCPUs (AMD EPYC).", "Together these used 5.4 vCPU-minutes."]}}